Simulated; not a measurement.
{"formula": "La6MnSb2", "space_group": "P-62m", "property": "magnetic ground state among collinear orders", "method": {"name": "r²SCAN+rVV10", "program": "dft", "known_error": "On metals of V to Ni other than oxides and halides in our tests, it told rightly whether a magnet has a net moment or is an antiferromagnet in 82 of 96, made strong magnets' net moments 14% too large on average, and gave moments to 13 of 22 that have no magnetic order. Its competing phases and elements may have used any of our builds. Put on one zero, their energies agreed within 0.13 meV per atom in nine of ten, but about one magnetic run in fifty ended in another state."}, "notes": ["The moments are spins alone, and a site's is that within a sphere whose radius is about 0.4 of its atom's shortest bond.", "A label such as La1 counts that element's sites, in the structure's order.", "The values with spin–orbit coupling rest on a further run, with no atom moved and the spins started along c. All the others leave it out.", "The polarisation is averaged over about 0.1 eV.", "Moments that are too large can reverse the polarisation's sign, as they do in iron.", "In our tests, without rVV10, r²SCAN made most magnetic metals' net moments too large, a few by over half. A weak moment can be several times too large, and even a large one may not be real."], "caution": "Some of these results are doubtful; see the notes after them.", "structure": {"cell": {"a": 8.626, "c": 4.568}, "sites": [["La", "3f", 0.4146, 0, 0], ["La", "3g", 0.7576, 0, 0.5], ["Mn", "1a", 0, 0, 0], ["Sb", "2d", "1/3", "2/3", 0.5]], "relaxed_in": "r²SCAN+rVV10", "starting_structure": "a calculated one from the Alexandria database"}, "values": {"magnetic_order": "ferrimagnetic", "kind_of_order_is_decided_in_this_method": false, "net_moment_μB_per_formula_unit": 1.25, "magnetisation_T": 0.049, "site_moments_μB": {"La1": 0.41, "La2": 0.33, "Mn": -4.05}, "spin_polarisation_at_fermi_level_percent": 17, "with_spin_orbit": {"sizes_of_spin_moments_μB": {"La": 0.37, "Mn": 4.06}, "net_spin_moment_μB_per_formula_unit": 1.25}, "without_it_on_the_same_k_points": {"sizes_of_spin_moments_μB": {"La": 0.37, "Mn": 4.06}, "net_spin_moment_μB_per_formula_unit": 1.24}, "list_of_orders": [{"order": "parallel spins on Mn", "energy_meV_per_magnetic_atom": 0}, {"order": "spins opposed in none of the Mn–Mn pairs at 4.57 Å and 2/3 at 8.63 Å", "energy_meV_per_magnetic_atom": 7.5}, {"order": "spins opposed in all of the Mn–Mn pairs at 4.57 Å and none at 8.63 Å", "energy_meV_per_magnetic_atom": 108}, {"order": "spins opposed in half of the Mn–Mn pairs at 4.57 Å and none at 8.63 Å", "energy_meV_per_magnetic_atom": 109}]}, "ground_state": {"method": "r²SCAN+rVV10", "program": "dft", "energy_above_hull_meV_per_atom": 33}, "notes_on_the_results": {"notes": ["By their coarse meshes of k-points, the list's energies can be several meV off.", "The magnetic order is undecided, since the lowest states are too close to rank with confidence. One of them has opposed spins and no net moment, and the values are for another. The largest moments, on Mn, are outweighed by an opposed spin that is spread over the other atoms and between them.", "This is the lowest state found from six collinear starts. The list's distances and energies, per Mn, are from rougher runs with fewer k-points, on the structure relaxed from parallel spins. With the two compared states relaxed and with the full k-points, the best other state whose large spins aren't parallel lies 2.7 meV per Mn higher. The list leaves out further states, from +154 up."]}}